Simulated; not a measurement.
{"formula": "Ba8Bi3PBr4", "space_group": "R-3m", "property": "orbital make-up of the electronic states", "method": {"name": "r²SCAN+rVV10, with Löwdin's projections of the states", "program": "our DFT code", "known_error": "In our tests on 61 crystals, our DFT code and VASP agreed within 0.05 eV on a centre and 1 point on a share nine times in ten, but another choice of orbitals often changes a share by 10 to 60% of itself, and typically moves a centre by 0.1 eV, or by 0.3 for an early metal's d and 0.7 for a metal's p."}, "notes": ["Our DFT code projects the states on free atoms' orbitals, made orthogonal by Löwdin's method, and our own script averages over energy, so counts and shares are approximate.", "A shell's centre is the mean energy of the middle 80% of its filled states, over all its element's atoms, and its marks are the means around their 10% and 90% points. Its count includes its share of the bonds, so a formally empty shell has one too.", "Energies are from the valence-band top, and states are counted down to −17 eV. A shell may have gaps between its marks, so its centre is a mean and needn't be a level. Weight in a distant band can pull a mark far out, and the centre too.", "The shares of the highest filled and the lowest empty state are means over any states that are degenerate with them. Those within 0.3 eV can differ, since a flatter band nearby can outweigh that state.", "The rest of the states lies in shells that aren't named, such as most elements' outer s, or in no orbital, as between the atoms. Most metals' empty p shells aren't projected on, so their neighbours' counts and shares take in part of that weight.", "The empty d shell of Ba is projected on for the shares, and not for the counts.", "The d shell of Ba is wide enough to take in part of the neighbours' states, so its weight in the filled states can be too high.", "These states are calculated without spin–orbit coupling, which would split Ba 5p, Bi 6p and Br 4p, and could mix or swap the make-up of the band edges.", "The remaining notes are on the crystal's structure and ground state.", "The ground state's two gaps alone don't show whether spin–orbit coupling has inverted the bands.", "Without spin–orbit coupling, the gap in r²SCAN+rVV10 of a compound of Pb, Bi or Po can be far wider than the real one, as it is in PbTe and Bi₂Te₃.", "With spin–orbit coupling a gap in r²SCAN+rVV10 is usually too narrow, unless the bands are inverted, so it needn't be nearer the real one than the gap without."], "values": {"filled_shells": {"Ba 5p": {"electrons_per_atom": 6.0, "centre_eV": -13.49, "lower_mark_eV": -13.7, "upper_mark_eV": -13.4}, "Bi 6s": {"electrons_per_atom": 1.8, "centre_eV": -9.09, "lower_mark_eV": -10.0, "upper_mark_eV": -9.0}, "Bi 6p": {"electrons_per_atom": 5.0, "centre_eV": -0.58, "lower_mark_eV": -1.3, "upper_mark_eV": -0.2}, "P 3p": {"electrons_per_atom": 5.0, "centre_eV": -0.83, "lower_mark_eV": -1.1, "upper_mark_eV": -0.4}, "Br 4p": {"electrons_per_atom": 5.8, "centre_eV": -4.56, "lower_mark_eV": -4.9, "upper_mark_eV": -4.0}}, "shares_within_0.3_eV_of_the_valence_band_top_percent": {"Bi 6p": 63, "Ba 5d": 32, "P 3p": 1, "Br 4p": 1, "the rest": 3}, "shares_within_0.3_eV_of_the_conduction_band_bottom_percent": {"Ba 5d": 93, "Bi 6p": 2, "Br 4p": 1, "the rest": 5}, "shares_of_the_highest_filled_state_percent": {"Bi 6p": 68, "Ba 5d": 27, "Br 4p": 3, "the rest": 2}, "shares_of_the_lowest_empty_state_percent": {"Ba 5d": 95, "the rest": 5}}, "structure": {"cell": {"a": 9.923, "c": 23.128}, "sites": [["Ba", "6c", 0, 0, 0.2464], ["Ba", "18h", 0.1593, 0.8407, 0.5768], ["Bi", "9d", 0.5, 0, 0.5], ["P", "3b", 0, 0, 0.5], ["Br", "3a", 0, 0, 0], ["Br", "9e", 0.5, 0, 0]], "relaxed_in": "r²SCAN+rVV10", "starting_structure": "a calculated one from the Alexandria database"}, "ground_state": {"method": "r²SCAN+rVV10", "program": "our DFT code", "energy_above_hull_meV_per_atom": 53, "magnetic_order": "none"}, "notes_on_the_results": {"notes": ["The highest energy at which Ba 5p holds most of the states is −13.32 eV, and the next band begins 4.10 eV above that."]}, "run_times": {"this_property": ["Our DFT code, r²SCAN+rVV10 single point with density of states, 2 runs (16 atoms, 4×4×4 k-mesh, 7×7×7 k-mesh for the density of states): 38 to 52 s each on 16 vCPUs.", "Of these, the runs added for the analysis of the shells (methods run: r²SCAN+rVV10) used 10 vCPU-minutes.", "Of these, the runs added for the analysis of the band edges (methods run: r²SCAN+rVV10) used 14 vCPU-minutes.", "A calculation may also rest on runs that weren't added for it."]}}